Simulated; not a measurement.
{"formula": "PuVO5", "space_group": "C2/c", "property": "band gap", "method": {"name": "HSE06, without phonons or spin–orbit coupling", "program": "dft", "known_error": "We have no test on such magnets, and in our tests on four magnetic dioxides of actinides HSE06 missed the measured gap by 0.3 eV on average."}, "notes": ["The least direct gap is taken within one spin.", "HSE06's band edges were sought on its k-mesh, at points where the ground state's bands lie at or near their edges, and where its own levels pointed to a narrower gap. So a place that symmetry doesn't fix is usually taken from those bands, and is only rough.", "Spin–orbit coupling, which is left out, splits a partly filled f shell, and may change this gap markedly.", "Coordinates of k are in the reciprocal axes of the conventional cell.", "The remaining notes are on the crystal's structure and ground state.", "A partly filled 5f shell has several states in r²SCAN, and a calculation can end in one that is up to 0.1 eV per atom above the lowest, with another gap and another ranking of the magnetic orders.", "r²SCAN puts the filled 5f levels of plutonium too high and the empty ones too low, so the real gap may be much wider than r²SCAN's, as it was by 1.5 to 2 eV in our tests of three dioxides.", "r²SCAN can choose the wrong magnetic order, or give one to a crystal that really has none."], "caution": "The crystal's structure or ground state is in some doubt; see the notes after the results.", "values": {"band_gap_eV": 2.4, "gap_type": "indirect", "valence_top_at": "near k = (0, 0.5, 0)", "conduction_bottom_at": "Γ", "least_direct_gap_eV": 2.44, "least_direct_gap_at": "Γ", "band_gap_with_spin_orbit_eV": null}, "structure": {"cell": {"a": 8.195, "b": 7.936, "c": 7.875, "beta": 119.49}, "sites": [["Pu", "4a", 0, 0, 0], ["V", "4e", 0, 0.388, 0.25], ["O", "4e", 0, 0.9271, 0.25], ["O", "8f", -0.014, 0.2621, 0.0667], ["O", "8f", 0.1966, 0.5097, 0.3403]], "relaxed_in": "r²SCAN", "starting_structure": "a calculated one from the Alexandria database"}, "ground_state": {"method": "r²SCAN", "program": "dft", "energy_above_hull_meV_per_atom": 44, "band_gap_eV": 1.02, "band_gap_with_spin_orbit_eV": 0.88, "magnetic_order": "ferromagnetic"}, "notes_on_the_results": {"notes": ["Both edges belong to the majority spin.", "HSE06 with spin–orbit coupling isn't set up here for magnets. The change that the coupling makes in r²SCAN would leave a gap of 2.26 eV, but what it does to this partly filled shell there needn't hold in HSE06.", "The remaining notes are on the crystal's structure and ground state.", "The ground state's moments on plutonium are the spins alone, without the orbital moments that spin–orbit coupling brings. The real moments on plutonium, and their order, may be quite different, or they may vanish."]}, "run_times": {"this_property": ["HSE06 single point with band energies, 2 runs (14 atoms, 32 k-points, bands at 4 k-points, spin-polarised): 3.2 to 9.3 min each on 16 vCPUs.", "PBEsol+U single point, 2 runs (14 atoms, 12 k-points, spin-polarised): 7 to 25 s each on 4 vCPUs (Intel Xeon).", "PBEsol+U search for the lowest filling of the orbitals (14 atoms, 12 k-points, spin-polarised, light settings): 1.9 min on 4 vCPUs (Intel Xeon).", "Together these used 3.5 vCPU-hours."]}}